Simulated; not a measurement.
{"formula": "CuTa2O6", "space_group": "P-1", "property": "refractive index and optical absorption", "method": {"name": "r²SCAN by independent particles, moved to HSE06's gap, without excitons, local fields, phonons or spin–orbit coupling", "program": "our DFT code", "known_error": "We have no test on magnets, and in our tests on 54 other crystals with direct gaps over 1.2 eV, it missed the refractive index measured below the gap by 3% on average."}, "notes": ["The onsets share the error of HSE06's gap. In our tests on nine magnetic oxides of copper, HSE06's gap was always wider than the measured one, by 1.4 eV on average.", "The remaining notes are on the crystal's structure and ground state.", "r²SCAN can choose the wrong magnetic order, or give one to a crystal that really has none."], "caution": "Some of these results are doubtful; see the notes after them.", "structure": {"cell": {"a": 3.85, "b": 5.157, "c": 6.447, "alpha": 67.7, "beta": 79.51, "gamma": 71}, "sites": [["Cu", "1a", 0, 0, 0], ["Ta", "2i", 0.1672, 0.2759, 0.3627], ["O", "2i", 0.0128, 0.6831, 0.2949], ["O", "2i", 0.241, 0.2029, 0.1032], ["O", "2i", 0.3141, 0.8219, 0.5727]], "relaxed_in": "r²SCAN", "starting_structure": "a calculated one from the Open Quantum Materials Database"}, "values": {"refractive_index_at_long_wavelengths": 2.01, "electronic_permittivity": 4.05, "refractive_index_at_589_nm": 2.05, "refractive_index_at_589_nm_by_polarisation": {"at 19° from a": 1.92, "at 52° from b": 2.04, "at 29° from c": 2.19}, "birefringence_at_long_wavelengths": 0.248, "birefringence_at_589_nm": 0.272, "abbe_number": 33, "onset_of_direct_absorption_at_1_per_μm_eV": 4.16, "onset_above_band_gap_eV": 0.22, "onset_of_direct_absorption_at_10_per_μm_eV": 4.21, "direct_absorption_at_589_nm_per_μm": 0, "efficiency_of_an_ideal_solar_cell_0.5_μm_thick_by_direct_absorption_percent": 0.0}, "ground_state": {"method": "r²SCAN", "program": "our DFT code", "energy_above_hull_meV_per_atom": 62, "magnetic_order": "antiferromagnetic"}, "repeats": [{"of": "an absorption spectrum", "report": ["Optical spectrum by independent particles, in VASP with r²SCAN, on the structure that r²SCAN relaxed in our DFT code, without excitons, local fields, phonons or spin–orbit coupling. It takes from our DFT code what the highest bands add to ε₁. VASP's own direct gap at our DFT code's k-point is 1.86 eV, against 1.87 in our DFT code. VASP's spectrum is moved to the first run's gaps in HSE06, which weren't repeated here.", "It gives: photon energy at which absorption reaches 1 per μm, 4.16 eV; height of the onset of absorption above the band gap, 0.22 eV; absorption coefficient at 589 nm, 0.00 per μm; spread of the onset of absorption between polarisations, 0.08 eV; refractive index at 589 nm, 2.05; birefringence at 589 nm, 0.273; electronic permittivity by independent particles, 4.05; Abbe number, 33.5; long-wave birefringence by independent particles, 0.248; limiting solar efficiency of a film 500 nm thick, 0.0%.", "Its Kane energy, 0.00 eV, doesn't describe the edge, since other k-points absorb strongly just above the gap."]}], "notes_on_the_results": {"notes": ["Every transition is moved up by 2.29 eV, which makes the least direct gap 4.16 eV, as in HSE06. The band gap in HSE06 is 3.94 eV, and without phonons nothing is absorbed between the two.", "The transition across r²SCAN's least direct gap is forbidden or nearly so: its Kane energy 2|p|²/m is under 0.01 eV. No transition at that point up to 3.0 eV higher has a mean Kane energy of 1 eV. But absorption is strong just above that gap, so the transition across the least direct gap doesn't describe the edge.", "The polarisations' onsets lie close together: their spread, from where one reaches 1 per μm to where all do, is 0.07 eV.", "Up to 11 eV, the mean ε₂, smoothed by 0.1 eV, has peaks of 2.2 at 4.3 eV, 1.3 at 5.9 eV and 5.9 at 9.0 eV.", "The shift exceeds the gap that it corrects, so the strength of the absorption near the edge is uncertain. Where that absorption is strong, the index is uncertain too, even at long wavelengths. In a magnet one shift for all transitions is crude, and those within an ion's own shell, which colour many such crystals, are missing.", "The remaining notes are on the crystal's structure and ground state.", "Another structure of this formula, one from OQMD in space group Pmmm, lies 60 meV per atom below the crystal.", "Another structure of this formula, one from the Materials Project in space group P4_2/mnm, lies 22 meV per atom below the crystal.", "A non-collinear magnetic order, of which none was calculated, is likely to be lower.", "Without a U, the gap in r²SCAN of a compound with moments on an open d shell can be several times too narrow."]}, "run_times": {"this_property": ["Our DFT code, HSE06 single point with band energies (18 atoms, 40 k-points, bands at 6 k-points, spin-polarised): 62 s on 16 vCPUs (AMD EPYC).", "Our DFT code, r²SCAN single point with independent-particle optics, 2 runs (18 atoms, 196 k-points, spin-polarised): 41 s (1 k-point for the optics, 46 empty bands) and 14 min (71 empty bands, k·p interpolation between the k-points) on 16 vCPUs (AMD EPYC).", "Together these used 4.1 vCPU-hours."]}}